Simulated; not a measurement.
{"formula": "La2RuB10", "space_group": "Pbam", "property": "relaxed structure and formation energy", "method": {"name": "r²SCAN", "program": "dft", "known_error": "On alloys and other crystals with few anions or none in our tests, it missed measured formation enthalpies by 0.05 eV per atom and volumes by 1.5% on average. Its competing phases and elements may have used any of our builds. Put on one zero, their energies agreed within 0.13 meV per atom in nine of ten, but about one magnetic run in fifty ended in another state."}, "notes": ["A learned potential took the relaxation's first steps, and DFT finished it. No distortion of lower symmetry was looked for, except any that an order of spins or orbitals brings, so the crystal may be unstable against one.", "The hull is built from a list of measured and predicted phases of these elements, in the same method. Most of those were relaxed by a learned potential and then loosely by DFT, which in a few left the potential's cell as it was.", "In our tests the cohesive energies of 22 transition metals missed by 0.4 eV per atom on average, and a compound carries its elements' errors in proportion.", "The states at the Fermi level are averaged over about 0.1 eV.", "A label such as B1 counts that element's sites, in the structure's order.", "The formation energy is relative to double hcp La, hcp Ru and α-rhombohedral B.", "Our list of phases has no other structure of this formula, so none was compared."], "structure": {"cell": {"a": 5.795, "b": 11.536, "c": 4.244}, "sites": [["La", "4g", 0.2203, 0.3688, 0], ["Ru", "2b", 0, 0, 0.5], ["B", "4h", 0.059, 0.192, 0.5], ["B", "4h", 0.1207, 0.5428, 0.5], ["B", "4h", 0.1358, 0.697, 0.5], ["B", "8i", 0.2208, 0.1178, 0.2027]], "relaxed_in": "r²SCAN", "before_relaxation": {"source": "a calculated one from the Alexandria database", "space_group": "Pbam", "cell": {"a": 5.798, "b": 11.557, "c": 4.242}, "sites": [["La", "4g", 0.2185, 0.3682, 0], ["Ru", "2b", 0, 0, 0.5], ["B", "4h", 0.0592, 0.1924, 0.5], ["B", "4h", 0.1198, 0.5429, 0.5], ["B", "4h", 0.135, 0.697, 0.5], ["B", "8i", 0.221, 0.1179, 0.2017]]}}, "values": {"formation_energy_eV_per_atom": -0.623, "energy_above_hull_meV_per_atom": 0, "cohesive_energy_eV_per_atom": 6.47, "band_gap_eV": 0.0, "states_at_fermi_level_per_eV_per_atom": 0.09, "unenhanced_sommerfeld_coefficient_mJ_per_K2_per_mol_of_atoms": 0.22, "density_g_per_cm3": 5.7, "volume_Å3_per_atom": 10.91, "magnetic_order": "none", "dimensions_of_bonding": 3, "is_polar": false, "nearest_neighbours_Å": {"B–B": 1.71, "Ru–B": 2.24, "La–B": 2.97}, "neighbours": {"La": "20 B at 2.97 to 3.09 Å and 2 Ru at 3.07 Å", "Ru": "8 B (2 at 2.24 and 6 at 2.25 Å) and 4 La at 3.07 Å", "B1": "4 B (1 at 1.71, 1 at 1.77 and 2 at 1.79 Å), 1 Ru at 2.24 Å and 4 La (2 at 2.97 and 2 at 3.09 Å)", "B2": "4 B (1 at 1.71 and 3 at 1.78 Å), 1 Ru at 2.25 Å and 4 La (2 at 2.98 and 2 at 3.07 Å)", "B3": "5 B (1 at 1.71, 3 at 1.77 and 1 at 1.78 Å) and 4 La (2 at 3.02 and 2 at 3.06 Å)", "B4": "4 B at 1.72 to 1.79 Å, 1 Ru at 2.25 Å and 4 La (3 at 3.02 and 1 at 3.03 Å)"}, "shortest_distances_of_other_pairs_Å": {"La–La": 3.96}, "lowest_mixture_of_other_formulas": [{"formula": "LaB6", "space_group": "Pm-3m", "share_of_atoms": 0.808, "formation_energy_eV_per_atom": -0.628, "structure_is_from": "the Materials Project"}, {"formula": "LaRu2B2", "space_group": "Fddd", "share_of_atoms": 0.192, "formation_energy_eV_per_atom": -0.593, "structure_is_by_analogy": true}], "energy_above_that_mixture_meV_per_atom": -1}, "notes_on_the_results": {"notes": ["No moments survive from a start with parallel spins."]}, "run_times": {"relaxation_and_ground_state": ["The learned potential PET-MAD, first guess at the structure, which DFT may not use (26 atoms): 13 s on 4 vCPUs (AMD EPYC).", "r²SCAN single point, 2 runs (26 atoms): 14 s (126 k-points, light settings) and 24 s (32 k-points, spin-polarised) on 4 vCPUs (AMD EPYC).", "r²SCAN single point, 2 runs (26 atoms): 9 s (126 k-points, spin-polarised, light settings) and 10 s (288 k-points) on 16 vCPUs (AMD EPYC).", "r²SCAN relaxation (26 atoms, 140 k-points, 6 steps): 17 s on 16 vCPUs (AMD EPYC).", "r²SCAN single point with band energies (26 atoms, 180 k-points, bands at 156 k-points): 23 s on 16 vCPUs (AMD EPYC).", "Together these used 19 vCPU-minutes."]}}